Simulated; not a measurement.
{"formula": "Sc2O3", "space_group": "Ia-3", "property": "a first look at the mean thermal expansion and, from orthorhombic up, each axis's", "method": {"name": "quasi-harmonic phonons in a learned potential, starting from the crystal as relaxed in r²SCAN", "program": "the learned potential PET-OMAD", "settings": {"potential": "PET-OMAD"}, "run_in": "PET-OMAD", "by_quantity": ["bulk modulus: PET-OMAD, Reuss's bound at 300 K, on a structure that the potential relaxed and DFT didn't", "Grüneisen parameter, linear thermal expansion: PET-OMAD, quasi-harmonic to first order, on a structure that the potential relaxed and DFT didn't, at 300 K", "heat capacity: PET-OMAD, quasi-harmonic to first order, at constant pressure, on a structure that the potential relaxed and DFT didn't, at 300 K", "mean linear thermal expansion: PET-OMAD, quasi-harmonic to first order, on a structure that the potential relaxed and DFT didn't"], "in_general": "The potential, not DFT, relaxes the crystal, whose phonons are calculated with it pulled and pushed. Grüneisen's relation gives the expansion, at the volume of 0 K. A potential's phonons can change erratically with strain. Which axis expands most is often wrong. The potential gives the forces and stresses. Our own scripts relax the crystal and take its compliance and force constants by finite differences, phonopy interpolates those, and the scripts sum over the modes.", "caveats": ["This first-order formula was chosen here over the full quasi-harmonic one because it matched measured expansions better, and this crystal may have been among those compared."]}, "structure": {"cell": {"a": 9.836}, "sites": [["Sc", "8a", 0, 0, 0], ["Sc", "24d", 0.2859, 0, 0.25], ["O", "48e", 0.0955, 0.1415, 0.6311]], "relaxed_in": "r²SCAN", "starting_structure": "a measured one from the Crystallography Open Database"}, "values": {"mean_linear_thermal_expansion_at_300_K_by_a_learned_potential_in_10⁻⁶/K": 7.5, "mean_linear_thermal_expansion_from_300_to_1000_K_by_a_learned_potential_in_10⁻⁶/K": 9.1, "mean_Grüneisen_parameter_at_300_K_by_a_learned_potential": 1.41, "thermal_pressure_coefficient_at_300_K_by_a_learned_potential_in_MPa/K": 3.8, "Reuss_bulk_modulus_at_300_K_by_a_learned_potential_in_GPa": "166.8 (and 173.6 at 0 K without vibrations)", "heat_capacity_at_constant_pressure_at_300_K_by_a_learned_potential_in_J/(K·mol_of_atoms)": 19.4, "thermal_expansion_along_a_at_300_K_by_a_learned_potential_in_10⁻⁶/K": 7.5, "thermal_expansion_along_b_at_300_K_by_a_learned_potential_in_10⁻⁶/K": 7.5, "thermal_expansion_along_c_at_300_K_by_a_learned_potential_in_10⁻⁶/K": 7.5}, "notes_on_the_results": {"notes": ["Thermal expansion, quasi-harmonic to first order, in the learned potential PET-OMAD, which learned PBEsol. The potential itself relaxed the crystal, to 11.74 Å³ per atom, and every value here is for that structure, which DFT didn't relax. The phonons are on a dense mesh, with the crystal pulled and pushed a little. It leaves out electrons, spins, defects, melting and other changes of phase, and any anharmonicity beyond the modes' shift with strain.", "At 300 K the mean linear coefficient is 7.5 × 10⁻⁶/K. The mean coefficient is 1.8 at 100 K, 5.6 at 200 K, 8.4 at 400 K, 8.9 at 500 K, 9.4 at 700 K, 9.6 at 1000 K and 9.7 at 1300 K, and averages 9.1 from 300 to 1000 K. The modes and the stiffness are kept as at 0 K, so a real crystal's coefficient usually rises further when hot.", "At 300 K the coefficient is the mean Grüneisen parameter, 1.41, times the heat capacity, 2.69 J/(K cm³), over three times the bulk modulus, 168.8 GPa by Reuss's bound, all at the volume that zero-point motion gives at 0 K. The first two multiply to the thermal pressure coefficient, by which the pressure rises at fixed volume: 3.80 MPa/K.", "The lowest third of the modes, at 213 cm⁻¹ on average and with 76% of their kinetic energy on Sc, have a Grüneisen parameter of 1.07, and add 2.2 × 10⁻⁶/K to the mean coefficient. For the middle third (359 cm⁻¹, 68% on O) those are 1.79 and 3.2, and for the highest (522 cm⁻¹, 88% on O) 1.43 and 2.0.", "Zero-point motion changes the static crystal's volume by +0.80%, and warming to 300 K by a further +0.33%. That takes the bulk modulus from the static crystal's 173.6 GPa to 166.8. The heat capacity at 300 K is 19.2 J/(K·mol of atoms) at constant volume, and 19.4 at constant pressure."]}, "run_times": {"this_calculation": ["The learned potential PET-OMAD, relaxation (40 atoms): 14 s on 4 vCPUs (AMD EPYC).", "The learned potential PET-OMAD, relaxation, and quasi-harmonic phonons in supercells (40-atom unit cell): 2.4 min on 16 vCPUs (AMD EPYC).", "Together these used 39 vCPU-minutes."]}}